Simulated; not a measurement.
{"formula": "Ca2Cu2Al", "space_group": "C2/c", "property": "plasma frequency and Fermi velocity", "method": {"name": "r²SCAN", "program": "The DFT code and BoltzTraP2 26.3.1", "known_error": "In our tests on 28 metals, its plasma frequencies missed the measured ones by 13% in the median and were mostly too high, most of all in the magnets Fe and FeSn, at 1.7 and 2.6 times the measured."}, "notes": ["BoltzTraP2 interpolated the bands from 2076 irreducible k-points. The sums over the Fermi surface are at 300 K, without spin–orbit coupling. The plasma frequency is Drude's, unscreened. All electrons are taken to have one mean free path λ, which isn't calculated. Correlations that make electrons heavier are left out."], "caution": "The crystal's structure or ground state is in some doubt; see the notes after the results.", "structure": {"cell": {"a": 9.628, "b": 5.681, "c": 7.881, "beta": 102.23}, "sites": [["Ca", "8f", 0.1511, 0.1306, 0.1516], ["Cu", "8f", 0.1295, 0.3668, 0.5006], ["Al", "4e", 0, 0.6232, 0.25]], "relaxed_in": "r²SCAN", "starting_structure": "a calculated one from the Alexandria database"}, "values": {"plasma_frequency_eV": 3.79, "rms_fermi_velocity_1e5_m_per_s": 4.17, "resistivity_times_mean_free_path_1e-16_ohm_m2": 16.1, "lowest_plasma_frequency_eV": 3.04, "highest_plasma_frequency_eV": 4.84, "resistivity_times_mean_free_path_along_best_axis_1e-16_ohm_m2": 10.5, "resistivity_times_mean_free_path_along_worst_axis_1e-16_ohm_m2": 23.6}, "ground_state": {"method": "r²SCAN", "program": "dft", "energy_above_hull_meV_per_atom": 8, "magnetic_order": "none"}, "notes_on_the_results": {"notes": ["The plasma frequency is 4.84 eV at 11° from c, 3.22 at 11° from the normal to the bc plane and 3.04 along b, with a root mean square of 3.79. On their own k-mesh, these sums have 0.66 states per eV and atom at the Fermi level.", "The resistivity times λ is 10.5 × 10⁻¹⁶ Ω m² at 11° from c, 20.6 at 11° from the normal to the bc plane and 23.6 along b, with a harmonic mean of 16.1.", "The remaining notes are on the crystal's structure and ground state.", "Another structure of this formula, one built by analogy with a form of Ca₂Cu₂Ga, in space group Immm, lies 8 meV per atom below the crystal."]}, "run_times": {"this_property": ["r²SCAN single point with band energies, 8 runs (10 atoms, 240 k-points): from 15 s (bands at 113 k-points) to 27 s (bands at 1,038 k-points) on 16 vCPUs (AMD EPYC), summing to 2.9 min.", "BoltzTraP2, band interpolation and Boltzmann transport, 4 runs (10 atoms, 5 bands): from 4 s (113 irreducible k-points) to 18 s (2,076 irreducible k-points) on 4 vCPUs (AMD EPYC), summing to 33 s.", "Together these used 48 vCPU-minutes."]}}